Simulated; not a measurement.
{"formula": "RbH2PO3S", "space_group": "Cm", "property": "effective masses", "method": {"name": "r²SCAN without spin–orbit coupling or phonons, as the bare bands' conductivity masses, averaged over each edge's carriers at 300 K", "program": "The DFT code and BoltzTraP2 26.3.1", "known_error": "We have no test on bands as narrow as its holes', whose masses depend strongly on the functional, and whose real carriers often hop as small polarons, while in our tests the electrons' masses of 12 semiconductors were 8% off HSE06's."}, "notes": ["A carrier's mass is the harmonic mean over directions.", "The distance to the next band is the least at one k-point, among the states within 0.1 eV of the edge.", "Coordinates of k are in the reciprocal axes of the conventional cell.", "The remaining notes are on the crystal's structure and ground state.", "The gap in r²SCAN is typically 20 to 30% too narrow, by our tests."], "caution": "Some of these results are doubtful; see the notes after them.", "structure": {"cell": {"a": 6.61, "b": 6.412, "c": 6.074, "beta": 107.26}, "sites": [["Rb", "2a", 0, 0, 0], ["H", "4b", 0.1705, 0.1957, 0.5783], ["P", "2a", 0.4985, 0, 0.502], ["O", "2a", 0.2661, 0, 0.4965], ["O", "4b", 0.1073, 0.3075, 0.656], ["S", "2a", 0.5489, 0, 0.1974]], "relaxed_in": "r²SCAN", "starting_structure": "a calculated one from the Open Quantum Materials Database"}, "values": {"electron_mass_mₑ": 0.45, "electron_masses_by_direction_mₑ": {"at 14° from [10−1]": 0.4, "across that direction": 0.48}, "electron_density_of_states_mass_mₑ": 0.45, "effective_density_of_conduction_states_at_300_K_per_cm3": 7.5e+18, "conduction_bottom_at": "Γ", "distance_to_the_next_conduction_band_eV": 1.41, "hole_mass_mₑ": 8.5, "hole_masses_by_direction_mₑ": {"at 10° from a": 6.7, "along b": 8.2, "at 10° from the normal to the ab plane": 12}, "hole_density_of_states_mass_mₑ": 13, "effective_density_of_valence_states_at_300_K_per_cm3": 1.2e+21, "valence_top_at": "near k = (0, 0.12, 0.5)", "distance_to_the_next_valence_band_eV": 0.0}, "ground_state": {"method": "r²SCAN", "program": "dft", "energy_above_hull_meV_per_atom": 0, "magnetic_order": "none"}, "notes_on_the_results": {"notes": ["HSE06 puts the valence top at zone-boundary point k = (0, 0, 0.5), so the holes' masses may differ from these."]}, "run_times": {"this_property": ["r²SCAN single point with band energies, 2 runs (8 atoms, 75 k-points): 7 s (bands at 1 k-point) and 13 s (bands at 138 k-points) on 4 vCPUs (Intel Xeon).", "r²SCAN single point with band energies, 4 runs (8 atoms, 75 k-points): from 3 s (bands at 260 k-points) to 11 s (bands at 320 k-points) on 16 vCPUs, summing to 31 s.", "BoltzTraP2, band interpolation and Boltzmann transport (8 atoms, 3 bands, 653 irreducible k-points): 11 s on 4 vCPUs (Intel Xeon).", "Together these used 10 vCPU-minutes."]}}